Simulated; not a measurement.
{"formula": "CoGeAs", "space_group": "P2_1/c", "property": "relaxed structure and formation energy", "method": {"name": "r²SCAN", "program": "dft", "known_error": "On magnetic metals in our tests, it missed measured formation enthalpies by 0.08 eV per atom and volumes by 2% on average. Its competing phases and elements may have used any of our builds. Put on one zero, their energies agreed within 0.13 meV per atom in nine of ten, but about one magnetic run in fifty ended in another state."}, "notes": ["A learned potential took the relaxation's first steps, and DFT finished it. No distortion of lower symmetry was looked for, except any that an order of spins or orbitals brings, so the crystal may be unstable against one.", "The hull is built from a list of measured and predicted phases of these elements, in the same method. Most of those were relaxed by a learned potential and then loosely by DFT, which in a few left the potential's cell as it was.", "In our tests the cohesive energies of 22 transition metals missed by 0.4 eV per atom on average, and a compound carries its elements' errors in proportion.", "The states at the Fermi level are averaged over about 0.1 eV.", "Our list of phases has no other structure of this formula, so none was compared.", "r²SCAN puts the magnetic metals Cr, Fe and Co too low in energy beside many of their compounds, so one that has been made can seem unstable, most of all where that element is among its competing phases. In our tests, the formation energies of CoSb, Co₂P, Zr₂Co, HfCo₂, FeGe, FeSi and Cr₃Si lay about 0.1 to 0.2 eV per atom above measured ones, but those of Pt's alloys with Cr or Fe (CrPt₃, FePt, FePt₃ and Fe₃Pt) lay about as far below.", "r²SCAN can give a metal moments that are too large, or that the real one lacks, and can choose the wrong order."], "caution": "Some of these results are doubtful; see the notes after them.", "structure": {"cell": {"a": 5.633, "b": 5.905, "c": 6.122, "beta": 117.31}, "sites": [["Co", "4e", 0.2435, 0.0084, 0.4976], ["Ge", "4e", 0.3417, 0.6423, 0.6832], ["As", "4e", 0.1602, 0.124, 0.8208]], "relaxed_in": "r²SCAN", "before_relaxation": {"source": "a calculated one from the Alexandria database", "space_group": "P2_1/c", "cell": {"a": 5.643, "b": 5.952, "c": 6.173, "beta": 117.11}, "sites": [["Co", "4e", 0.2428, 0.0087, 0.4968], ["Ge", "4e", 0.3419, 0.6459, 0.6834], ["As", "4e", 0.1609, 0.1261, 0.822]]}}, "values": {"formation_energy_eV_per_atom": -0.114, "energy_above_hull_meV_per_atom": 60, "cohesive_energy_eV_per_atom": 3.94, "band_gap_eV": 0.0, "states_at_fermi_level_per_eV_per_atom": 0.31, "unenhanced_sommerfeld_coefficient_mJ_per_K2_per_mol_of_atoms": 0.73, "density_g_per_cm3": 7.58, "volume_Å3_per_atom": 15.08, "magnetic_order": "antiferromagnetic", "kind_of_order_is_decided_in_this_method": false, "net_moment_μB_per_formula_unit": 0.0, "dimensions_of_bonding": 3, "is_polar": false, "nearest_neighbours_Å": {"Co–As": 2.33, "Co–Ge": 2.39}, "neighbours": {"Co": "3 As (1 at 2.33, 1 at 2.35 and 1 at 2.37 Å), 3 Ge (2 at 2.39 and 1 at 2.40 Å) and 2 Co at 2.76 and 2.88 Å", "Ge": "3 Co (2 at 2.39 and 1 at 2.40 Å) and 3 As (1 at 2.52 and 2 at 2.82 Å) [2 more As at 3.26 to 3.34 Å]", "As": "3 Co (1 at 2.33, 1 at 2.35 and 1 at 2.37 Å) and 3 Ge (1 at 2.52 and 2 at 2.82 Å)"}, "shortest_distances_of_other_pairs_Å": {"Ge–Ge": 3.31}, "lowest_mixture_of_other_formulas": [{"formula": "CoAs2", "space_group": "P2_1/c", "share_of_atoms": 0.5, "formation_energy_eV_per_atom": -0.277, "structure_is_from": "the Materials Project"}, {"formula": "CoGe", "space_group": "Pnma", "share_of_atoms": 0.333, "formation_energy_eV_per_atom": -0.104, "structure_is_by_analogy": true}, {"formula": "Ge", "share_of_atoms": 0.167}], "energy_above_that_mixture_meV_per_atom": 60}, "notes_on_the_results": {"notes": ["Through its 3 As, Co shares an edge with 1 Co, and corners with 4 Co (Co–As–Co 125 to 127°) and 9 Ge. Through its 3 As, Ge shares edges with 2 Ge, and corners with 9 Co and 2 Ge (Ge–As–Ge 176°).", "The formation energy is relative to ferromagnetic fcc Co (lower in r²SCAN than its usual form), diamond Ge and black As (not its usual form).", "The relaxed crystal is itself among the listed phases, one from Alexandria.", "The magnetic order is undecided, since the lowest states are too close to rank with confidence."]}, "run_times": {"relaxation_and_ground_state": ["The learned potential PET-OMat, first guess at the structure, which DFT may not use (12 atoms): 10 s on 4 vCPUs (AMD EPYC).", "r²SCAN single point, 2 runs (12 atoms): 15 s (180 k-points, light settings) and 18 s (60 k-points, spin-polarised) on 4 vCPUs (AMD EPYC).", "r²SCAN single point, 16 runs (spin-polarised): from 9 s (12 atoms, 180 k-points, light settings) to 50 s (12 atoms, 490 k-points) on 16 vCPUs (AMD EPYC), summing to 6.0 min.", "r²SCAN relaxation, 2 runs (12 atoms, spin-polarised): 37 s (252 k-points, 6 steps) and 77 s (490 k-points, 5 steps) on 16 vCPUs (AMD EPYC).", "r²SCAN single point, 2 runs (12 atoms, 180 k-points, spin-polarised, light settings): 2.1 to 2.2 min each on 16 vCPUs (AMD EPYC).", "r²SCAN single point with band energies (12 atoms, 490 k-points, bands at 649 k-points, spin-polarised): 2.1 min on 16 vCPUs (AMD EPYC).", "Together these used 3.9 vCPU-hours."]}}